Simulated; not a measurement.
{"material": "amorphous Lu₀.₉Ti₀.₁O₁.₅₅ on GaN", "family": "amorphous insulators on GaN and silicon carbide", "design": {"channel": "GaN", "host": "Lu", "guest": "Ti", "share": 0.1, "nitrogen": 0}, "what": "one cell of amorphous Lu₀.₉Ti₀.₁O₁.₅₅", "formula": "Lu36Ti4O62", "method": "Quenched from the melt with the learned potential PET-MAD, which also gave the vibrations, and relaxed with its cell in r²SCAN (our DFT code). The gap with vibrations is from one snapshot, so its difference from the gap at rest is noisy. A gap is at Γ. It passes over one filled level for every 20 anions, and up to as many empty ones that are spread over fewer than ten atoms. The optical permittivity is from r²SCAN in VASP.", "check_against_measurements": {"summary": "Barriers for holes were compared with 18 photoemission values from three groups, mostly of simple oxides on GaN. A change of insulator within one group's values was 0.63 eV off, against 1.03 eV for predicting no change, but among the metal oxides alone it was hardly better than predicting no change. Barriers for electrons failed the same check (1.6 eV off, no better than no change), and oxynitrides, the interface's own dipole and the other properties are unchecked.", "properties": {"barrier for holes": {"bar": "missed, with an error in a change of 0.63 eV, where 0.5 was allowed and predicting no change gives 1.03", "least_change_taken_as_resolved": "0.65 eV"}}, "failed": {"barrier for electrons": "an error in a change of 1.63 eV, against a bar of 0.50 and 1.60 for predicting no change"}}, "known_limit": "Against 12 measured cases on GaN and SiC, ten of this method's conduction edges were within about 0.8 eV, as often high as low. MgO's was about 3 eV too low, and that of an oxide of Al and Ti 1.5 eV too high. So a change in the barrier for electrons between insulators was no better than predicting none.", "caveats": ["By our own rule, a cell is partly crystallised if its cations' strongest Bragg peak is over half a perfect crystal's. Glassy ones have 0.15 to 0.4 of it, and some lie between.", "The hybrid's gaps of these glasses can miss those of real films by about 2 eV either way. Silica's is 9.9 eV against a measured 8.9 (Afanas'ev and Stesmans, 2000), and MgO's barriers on GaN are 2.3 eV for holes and 0.1 for electrons, against a measured 1.2 and 2.8 (Supardan and colleagues, 2019)."], "quench_ps": 13.8, "partly_crystallised": false, "density_g_cm3": 8.362, "optical_permittivity_zz": 3.692, "gap_ev": {"r2scan": 3.702, "hse06": 5.146, "dielectric_dependent_pbe0": 6.128, "dielectric_dependent_pbe0_with_vibrations": 5.586}, "cations": {"Lu": {"anions_around": 6.028, "median_bond_angstrom": 2.219}, "Ti": {"anions_around": 5.5, "median_bond_angstrom": 1.902}}, "largest_force_left_ev_angstrom": 0.027, "structure_from_learned_potential": {"lattice_angstrom": [[11.379, 0.0, 0.0], [0.0, 11.379, 0.0], [0.0, 0.0, 11.379]], "sites_fractional": [["O", 0.9607, 0.1535, 0.7541], ["Lu", 0.9464, 0.5358, 0.8345], ["Lu", 0.5904, 0.5051, 0.7492], ["Lu", 0.9672, 0.8674, 0.42], ["O", 0.6874, 0.8166, 0.0399], ["O", 0.6201, 0.7971, 0.291], ["O", 0.7843, 0.8965, 0.5753], ["Lu", 0.5514, 0.1859, 0.7816], ["Lu", 0.9387, 0.1186, 0.1953], ["Lu", 0.6493, 0.0232, 0.977], ["O", 0.0971, 0.6062, 0.729], ["O", 0.1914, 0.221, 0.7276], ["Lu", 0.9208, 0.0656, 0.9219], ["Lu", 0.3693, 0.5677, 0.5539], ["O", 0.8209, 0.2657, 0.196], ["O", 0.5855, 0.046, 0.4067], ["O", 0.1758, 0.3222, 0.2141], ["O", 0.0641, 0.8564, 0.5932], ["Lu", 0.4488, 0.3545, 0.9825], ["O", 0.5585, 0.3343, 0.1414], ["Lu", 0.0885, 0.2844, 0.8741], ["Lu", 0.7343, 0.6382, 0.3452], ["O", 0.8679, 0.5275, 0.2514], ["O", 0.7482, 0.1815, 0.9059], ["O", 0.9658, 0.0638, 0.5261], ["Lu", 0.243, 0.8502, 0.5345], ["O", 0.3731, 0.7317, 0.4609], ["Lu", 0.8241, 0.2842, 0.7492], ["O", 0.3557, 0.1182, 0.2419], ["Lu", 0.541, 0.7406, 0.1281], ["O", 0.8415, 0.0101, 0.0785], ["O", 0.8764, 0.7712, 0.2726], ["Lu", 0.7499, 0.9046, 0.2072], ["O", 0.0228, 0.3709, 0.4479], ["O", 0.3446, 0.776, 0.1856], ["O", 0.1076, 0.4656, 0.9194], ["O", 0.8798, 0.3736, 0.9067], ["Lu", 0.196, 0.4543, 0.0824], ["O", 0.6573, 0.701, 0.5141], ["O", 0.4385, 0.8039, 0.9674], ["O", 0.037, 0.1715, 0.024], ["Ti", 0.7797, 0.6983, 0.6217], ["Lu", 0.7932, 0.7758, 0.8914], ["O", 0.5254, 0.1744, 0.978], ["Ti", 0.2938, 0.8123, 0.0296], ["O", 0.2623, 0.4456, 0.6557], ["Lu", 0.4024, 0.1381, 0.4455], ["O", 0.5261, 0.8962, 0.6208], ["O", 0.7835, 0.9541, 0.8283], ["Lu", 0.2109, 0.1625, 0.1158], ["O", 0.4166, 0.333, 0.7961], ["O", 0.1771, 0.5692, 0.4651], ["Lu", 0.5269, 0.8564, 0.4414], ["O", 0.6514, 0.33, 0.7074], ["O", 0.253, 0.2875, 0.9856], ["O", 0.3455, 0.9621, 0.4313], ["O", 0.0239, 0.9336, 0.8507], ["O", 0.605, 0.5885, 0.2015], ["O", 0.2451, 0.2468, 0.5012], ["Lu", 0.2516, 0.6617, 0.3155], ["O", 0.9019, 0.7532, 0.7358], ["O", 0.1326, 0.5963, 0.1879], ["O", 0.6865, 0.4517, 0.393], ["O", 0.7948, 0.2578, 0.4973], ["O", 0.9833, 0.3831, 0.6895], ["Lu", 0.7325, 0.3336, 0.0259], ["Lu", 0.5328, 0.1599, 0.2116], ["Lu", 0.9332, 0.9614, 0.6827], ["Lu", 0.2623, 0.5542, 0.8303], ["O", 0.892, 0.6597, 0.5039], ["O", 0.2065, 0.7208, 0.9298], ["Lu", 0.051, 0.2257, 0.5821], ["Lu", 0.5281, 0.4453, 0.2853], ["O", 0.5499, 0.9879, 0.8193], ["Lu", 0.4558, 0.803, 0.7756], ["O", 0.7762, 0.5563, 0.7092], ["Lu", 0.028, 0.534, 0.5661], ["O", 0.8554, 0.0059, 0.3266], ["O", 0.4246, 0.6175, 0.7416], ["Lu", 0.8519, 0.37, 0.3474], ["Ti", 0.6593, 0.9432, 0.7007], ["O", 0.9075, 0.6513, 0.9778], ["Lu", 0.1066, 0.7878, 0.7782], ["O", 0.5158, 0.4682, 0.5726], ["O", 0.2458, 0.9579, 0.0656], ["O", 0.6905, 0.0976, 0.66], ["O", 0.6001, 0.0042, 0.152], ["O", 0.3562, 0.5, 0.342], ["O", 0.4524, 0.2019, 0.6147], ["Lu", 0.2524, 0.9511, 0.2627], ["O", 0.1072, 0.0628, 0.2492], ["O", 0.3479, 0.5153, 0.0007], ["O", 0.5097, 0.2727, 0.3713], ["Lu", 0.9579, 0.648, 0.1573], ["Lu", 0.7651, 0.0751, 0.4779], ["Lu", 0.2013, 0.386, 0.3822], ["O", 0.6118, 0.438, 0.9242], ["O", 0.1451, 0.8229, 0.362], ["Ti", 0.3183, 0.2959, 0.6689], ["O", 0.2813, 0.8244, 0.7124], ["O", 0.6575, 0.7625, 0.7588], ["Lu", 0.6151, 0.3234, 0.5217]]}, "structure_after_r2scan": {"lattice_angstrom": [[10.873, 0.015, -0.242], [0.015, 11.884, 0.056], [-0.242, 0.056, 11.505]], "sites_fractional": [["O", 0.9987, 0.1497, 0.7769], ["Lu", 0.9347, 0.5193, 0.8448], ["Lu", 0.5919, 0.4801, 0.7589], ["Lu", 0.9488, 0.8326, 0.4257], ["O", 0.6732, 0.8313, 0.0359], ["O", 0.5973, 0.8187, 0.2767], ["O", 0.7797, 0.9039, 0.5747], ["Lu", 0.552, 0.1805, 0.7619], ["Lu", 0.9371, 0.1032, 0.2003], ["Lu", 0.6694, 0.0324, 0.9714], ["O", 0.0719, 0.5963, 0.7383], ["O", 0.2136, 0.2539, 0.7375], ["Lu", 0.9721, 0.0388, 0.9367], ["Lu", 0.3596, 0.5951, 0.5813], ["O", 0.853, 0.2658, 0.1881], ["O", 0.5685, 0.0463, 0.4131], ["O", 0.1632, 0.3299, 0.2218], ["O", 0.0604, 0.8744, 0.5844], ["Lu", 0.4633, 0.3492, 0.9805], ["O", 0.5713, 0.3232, 0.1479], ["Lu", 0.1047, 0.2836, 0.8939], ["Lu", 0.7207, 0.6327, 0.3516], ["O", 0.85, 0.5215, 0.256], ["O", 0.8006, 0.1559, 0.9263], ["O", 0.9402, 0.1171, 0.5514], ["Lu", 0.2397, 0.8452, 0.521], ["O", 0.3748, 0.73, 0.4476], ["Lu", 0.8387, 0.2546, 0.7656], ["O", 0.3743, 0.1008, 0.241], ["Lu", 0.5247, 0.7429, 0.123], ["O", 0.8899, 0.9656, 0.0827], ["O", 0.8591, 0.753, 0.2729], ["Lu", 0.7541, 0.8988, 0.202], ["O", 0.0141, 0.3768, 0.4512], ["O", 0.3283, 0.7761, 0.1732], ["O", 0.1156, 0.463, 0.9301], ["O", 0.8948, 0.3561, 0.911], ["Lu", 0.2144, 0.4626, 0.1016], ["O", 0.6501, 0.712, 0.5102], ["O", 0.4195, 0.8186, 0.96], ["O", 0.0553, 0.1666, 0.0369], ["Ti", 0.7744, 0.7019, 0.6312], ["Lu", 0.7942, 0.7839, 0.8959], ["O", 0.5674, 0.1928, 0.95], ["Ti", 0.2687, 0.8177, 0.0209], ["O", 0.2461, 0.4668, 0.6642], ["Lu", 0.38, 0.1394, 0.4427], ["O", 0.5114, 0.8965, 0.6251], ["O", 0.7998, 0.9549, 0.8299], ["Lu", 0.2205, 0.1822, 0.1442], ["O", 0.4383, 0.3442, 0.7912], ["O", 0.1827, 0.5689, 0.4619], ["Lu", 0.5264, 0.8604, 0.4436], ["O", 0.6681, 0.3206, 0.6934], ["O", 0.2739, 0.2915, 0.0081], ["O", 0.3346, 0.9642, 0.4323], ["O", 0.0611, 0.928, 0.8287], ["O", 0.5898, 0.5997, 0.2089], ["O", 0.2385, 0.263, 0.506], ["Lu", 0.2447, 0.6627, 0.3071], ["O", 0.8961, 0.7649, 0.7348], ["O", 0.1175, 0.6018, 0.1758], ["O", 0.6693, 0.4585, 0.3991], ["O", 0.7201, 0.2328, 0.3994], ["O", 0.9682, 0.3781, 0.6874], ["Lu", 0.7463, 0.3013, 0.0264], ["Lu", 0.5678, 0.1648, 0.2554], ["Lu", 0.9402, 0.9826, 0.6827], ["Lu", 0.2589, 0.559, 0.8429], ["O", 0.894, 0.663, 0.5133], ["O", 0.1921, 0.718, 0.9204], ["Lu", 0.0629, 0.2454, 0.5972], ["Lu", 0.5164, 0.4457, 0.2661], ["O", 0.5525, 0.996, 0.8158], ["Lu", 0.4583, 0.7942, 0.7776], ["O", 0.7659, 0.5678, 0.7128], ["Lu", 0.0288, 0.5254, 0.5725], ["O", 0.8629, 0.9841, 0.3409], ["O", 0.446, 0.6113, 0.7614], ["Lu", 0.8445, 0.3644, 0.3376], ["Ti", 0.6594, 0.9452, 0.7014], ["O", 0.8862, 0.6406, 0.9728], ["Lu", 0.0961, 0.7736, 0.7556], ["O", 0.47, 0.4508, 0.5783], ["O", 0.2095, 0.9505, 0.0645], ["O", 0.703, 0.0969, 0.6641], ["O", 0.6765, 0.0618, 0.1555], ["O", 0.3293, 0.5007, 0.274], ["O", 0.4508, 0.2113, 0.6035], ["Lu", 0.2459, 0.9483, 0.2561], ["O", 0.1167, 0.0759, 0.2659], ["O", 0.3656, 0.5121, 0.0007], ["O", 0.4637, 0.29, 0.3689], ["Lu", 0.9331, 0.6355, 0.1533], ["Lu", 0.7616, 0.0732, 0.4748], ["Lu", 0.2027, 0.3953, 0.3835], ["O", 0.6368, 0.4298, 0.9292], ["O", 0.1344, 0.8169, 0.3573], ["Ti", 0.3313, 0.3284, 0.661], ["O", 0.2813, 0.7566, 0.6813], ["O", 0.6569, 0.7767, 0.7592], ["Lu", 0.5948, 0.3293, 0.5123]]}, "run_times": ["r²SCAN and HSE06 on the channel's crystal in our DFT code (4 atoms): 11 s on 16 vCPUs (Intel Xeon).", "melt, quench and vibrations of the glass with PET-MAD, 6 runs (102 atoms): 1,221 to 1,552 s each on 4 vCPUs (AMD EPYC, Intel Xeon).", "r²SCAN relaxation of the glass in our DFT code, 6 runs (102 atoms): 172 to 1,055 s each on 16 vCPUs (AMD EPYC, Intel Xeon).", "levels of the glass in our DFT code, once with HSE06 and twice with dielectric-dependent PBE0, 6 runs (102 atoms): 502 to 1,461 s each on 16 vCPUs (AMD EPYC, Intel Xeon).", "melt and quench of the insulator on the channel with PET-MAD, 10 runs (279 atoms): 645 to 2,019 s each on 16 vCPUs (AMD EPYC, Intel Xeon).", "r²SCAN relaxation of the stack in our DFT code, 10 runs (369 atoms): 510 to 1,086 s each on 16 vCPUs (AMD EPYC, Intel Xeon)."]}